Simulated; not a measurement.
{"formula": "Ba2TiSe3S", "space_group": "Immm", "property": "phonon spectrum", "method": {"name": "harmonic phonons by finite displacements in r²SCAN+rVV10", "program": "Our DFT code for the forces and phonopy 4.13 for the interpolation, with our own scripts for the force constants and sums", "known_error": "In our tests of r²SCAN, 11 of 136 crystals with a measured structure had an imaginary mode, and in 7 crystals whose lowest mode was at 20i to 73i cm⁻¹, VASP's lay within 9 cm⁻¹ of it."}, "notes": ["The force constants are from frozen waves at 5 distinct wavevectors, on a superlattice that is at least 9 Å across.", "The electrons are smeared by 0.15 eV, which weakens any anomaly that comes from the Fermi surface.", "The zone's boundary is listed only where a wave doubles the cell.", "In a metal an imaginary mode can depend on the functional: in our test on a compound without moments, one of about 70i cm⁻¹ in r²SCAN was a real 75 in PBEsol.", "The k-points can move a metal's low modes far: in our tests a denser mesh raised one by half in one metal, and made a large imaginary one real in another.", "The dispersion's lines are in the reciprocal axes of the conventional cell, and run from Γ up to the wave that doubles the primitive cell. A point with * is interpolated, which is least sure for the lowest branches, and can make a real mode imaginary. On a superlattice under 10 Å across, a low mode with * can be off by half or more, as one was in our test of HfVGe.", "A negative frequency is an imaginary one.", "Wavevectors q are in the reciprocal axes of the conventional cell."], "caution": "Some of these results are doubtful; see the notes after them.", "values": {"has_imaginary_modes": true, "most_imaginary_frequency_cm-1": -121, "most_imaginary_at": "Γ", "highest_frequency_cm-1": 386, "optical_frequencies_at_gamma_cm-1": [-121, 22, 58, 68, 79, 83, 104, 105, 105, 106, 110, 111, 120, 150, 173, 186, 233, 275], "frequencies_at_zone_boundary_cm-1": {"q = (0, 0, 1)": [-119, 21, 27, 39, 50, 63, 72, 83, 85, 85, 86, 102, 102, 106, 109, 125, 180, 184, 231, 233, 276], "q = (0, 1/2, 1/2)": [-94, 42, 60, 62, 74, 76, 77, 86, 96, 101, 102, 109, 129, 144, 154, 171, 179, 182, 248, 279, 291], "q = (1/2, 1/2, 0)": [35, 59, 60, 66, 75, 75, 79, 83, 96, 98, 103, 129, 141, 141, 161, 165, 179, 200, 283, 296, 358], "q = (1/2, 0, 1/2)": [41, 52, 60, 62, 71, 74, 76, 82, 100, 103, 104, 110, 126, 140, 152, 179, 180, 184, 214, 286, 386]}, "dispersion_cm-1": {"(ζ, 0, 0)": {"ζ = 0": [-121, 0, 0, 0, 22, 58, 68, 79, 83, 104, 105, 105, 106, 110, 111, 120, 150, 173, 186, 233, 275], "ζ = 1/4*": [32, 39, 40, 61, 64, 64, 81, 87, 88, 97, 104, 114, 126, 128, 141, 157, 161, 184, 187, 227, 333], "ζ = 1/2*": [41, 52, 60, 62, 73, 74, 76, 80, 99, 103, 104, 108, 131, 136, 154, 172, 179, 190, 214, 286, 386], "ζ = 3/4*": [35, 48, 51, 54, 56, 76, 82, 89, 90, 96, 102, 104, 122, 132, 140, 167, 182, 188, 214, 228, 334], "ζ = 1": [-119, 21, 27, 39, 50, 63, 72, 83, 85, 85, 86, 102, 102, 106, 109, 125, 180, 184, 231, 233, 276]}, "(0, ζ, 0)": {"ζ = 0": [-121, 0, 0, 0, 22, 58, 68, 79, 83, 104, 105, 105, 106, 110, 111, 120, 150, 173, 186, 233, 275], "ζ = 1/4*": [-108, 37, 40, 48, 59, 72, 80, 89, 95, 99, 102, 112, 119, 133, 137, 159, 163, 182, 209, 242, 277], "ζ = 1/2*": [-94, 43, 60, 62, 74, 76, 78, 82, 96, 101, 107, 108, 129, 140, 153, 173, 179, 183, 248, 279, 291], "ζ = 3/4*": [-106, 44, 47, 61, 68, 69, 82, 89, 92, 97, 101, 101, 118, 133, 136, 170, 182, 208, 214, 243, 277], "ζ = 1": [-119, 21, 27, 39, 50, 63, 72, 83, 85, 85, 86, 102, 102, 106, 109, 125, 180, 184, 231, 233, 276]}, "(0, 0, ζ)": {"ζ = 0": [-121, 0, 0, 0, 22, 58, 68, 79, 83, 104, 105, 105, 106, 110, 111, 120, 150, 173, 186, 233, 275], "ζ = 1/4*": [-120, 10, 10, 21, 24, 57, 68, 79, 83, 95, 104, 105, 106, 110, 115, 122, 151, 180, 190, 233, 275], "ζ = 1/2*": [-120, 17, 18, 29, 43, 55, 66, 81, 84, 84, 103, 104, 106, 110, 112, 124, 161, 183, 208, 233, 276], "ζ = 3/4*": [-119, 20, 24, 36, 52, 63, 64, 78, 82, 85, 101, 102, 103, 106, 109, 124, 174, 184, 224, 233, 276], "ζ = 1": [-119, 21, 27, 39, 50, 63, 72, 83, 85, 85, 86, 102, 102, 106, 109, 125, 180, 184, 231, 233, 276]}}, "density_of_states": {"bin_width_cm-1": 20, "percent_of_modes": [0, 2, 11, 15, 18, 10, 8, 6, 8, 7, 2, 3, 1, 2, 2, 0, 1, 1, 1, 0], "percent_imaginary": 1.2}, "mean_frequency_cm-1": null, "zero_point_energy_meV_per_atom": null, "vibrational_entropy_J_per_K_mol_atoms": null, "isochoric_heat_capacity_J_per_K_mol_atoms": null}, "structure": {"cell": {"a": 4.757, "b": 4.969, "c": 16.338}, "sites": [["Ba", "4i", 0, 0, 0.3589], ["Ti", "2a", 0, 0, 0], ["Se", "2d", 0.5, 0, 0.5], ["Se", "4i", 0, 0, 0.1612], ["S", "2b", 0, 0.5, 0.5]], "relaxed_in": "r²SCAN+rVV10", "starting_structure": "a calculated one from the Alexandria database"}, "ground_state": {"method": "r²SCAN+rVV10", "program": "our DFT code", "energy_above_hull_meV_per_atom": 25, "magnetic_order": "none"}, "notes_on_the_results": {"notes": ["The imaginary modes weren't calculated again with more k-points, although too few can make one where the bands are steep.", "There are imaginary modes at 3 of the 5 wavevectors that were calculated. The lowest calculated mode is 121i cm⁻¹ at Γ. It has 87% of its kinetic energy on Ti and 12% on Se, and moves the atoms mostly along a. Ti moves furthest. So the crystal, as calculated, would distort at 0 K, unless zero-point motion prevents it. Heat can make such a structure stable, which harmonic phonons can't show.", "The sums over the modes don't count as values, since they need every mode to be real. With every imaginary mode, which is 1.2% of all, taken as a real one of the same size, the sums over the zone give a mean frequency of 129 cm⁻¹, a zero-point energy of 23.9 meV per atom, and at 298 K an entropy of 41.1 and a heat capacity of 23.9 J/(K·mol of atoms).", "It's calculated as a metal, without LO–TO splitting, so if the real crystal has a gap, the top of each band of modes may be too low.", "The remaining notes are on the crystal's structure and ground state.", "The ground state's bands, in r²SCAN+rVV10, touch or overlap only slightly, and that functional can close a real gap."]}, "run_times": {"this_property": ["Our DFT code, r²SCAN+rVV10 single point (7 atoms, 512 k-points): 24 s on 4 vCPUs (AMD EPYC).", "Our DFT code, r²SCAN+rVV10 single point, 37 runs: from 23 s (7 atoms, 512 k-points) to 63 s (14 atoms, 256 k-points) on 16 vCPUs (AMD EPYC), summing to 26 min.", "phonopy, phonon spectrum and thermal properties from given force constants (7 atoms): 2 s on 4 vCPUs (AMD EPYC).", "phonopy, phonon density of states from given force constants (7 atoms): 2 s on 4 vCPUs (AMD EPYC).", "phonopy, phonon dispersion from given force constants (7 atoms): 2 s on 4 vCPUs (AMD EPYC).", "Together these used 6.9 vCPU-hours."]}}